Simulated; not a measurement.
{"formula": "C30H22N2", "space_group": "P-1", "property": "band gap", "method": {"name": "HSE06, without phonons or spin–orbit coupling, but for the values that name the coupling", "program": "dft", "known_error": ""}, "notes": ["Coordinates of k are in the reciprocal axes of the conventional cell."], "values": {"band_gap_eV": 2.84, "gap_type": "indirect", "valence_top_at": "zone-boundary point k = (0, 0.5, 0)", "conduction_bottom_at": "zone-boundary point k = (0.5, 0, −0.5)", "least_direct_gap_eV": 2.9, "least_direct_gap_at": "zone-boundary point k = (0, 0.5, 0)", "band_gap_with_spin_orbit_eV": 2.84}, "structure": {"cell": {"a": 5.947, "b": 7.132, "c": 11.895, "alpha": 96.2, "beta": 95.4, "gamma": 97.66}, "sites": [["C", "2i", 0.0318, 0.25, 0.4712], ["C", "2i", 0.0506, 0.0459, 0.0527], ["C", "2i", 0.0511, 0.9252, 0.7517], ["C", "2i", 0.1556, 0.0673, 0.3121], ["C", "2i", 0.1963, 0.1553, 0.4236], ["C", "2i", 0.1668, 0.6054, 0.1392], ["C", "2i", 0.1749, 0.7445, 0.5928], ["C", "2i", 0.2196, 0.5605, 0.2487], ["C", "2i", 0.2173, 0.8314, 0.7044], ["C", "2i", 0.2533, 0.162, 0.0381], ["C", "2i", 0.274, 0.1373, 0.9219], ["C", "2i", 0.3325, 0.703, 0.084], ["C", "2i", 0.392, 0.29, 0.7531], ["C", "2i", 0.4416, 0.6114, 0.3015], ["C", "2i", 0.4445, 0.2398, 0.8625], ["H", "2i", -0.0053, 0.5659, 0.0968], ["H", "2i", 0.0618, 0.3184, 0.5581], ["H", "2i", 0.0904, 0.4834, 0.2915], ["H", "2i", 0.28, -0.0108, 0.2745], ["H", "2i", 0.2191, 0.2532, 0.712], ["H", "2i", 0.3548, 0.1454, 0.4743], ["H", "2i", 0.3026, 0.6698, 0.5559], ["H", "2i", 0.289, 0.7405, -0.0005], ["H", "2i", 0.3659, 0.262, 0.0998], ["H", "2i", 0.376, 0.8249, 0.7557], ["H", "2i", 0.4861, 0.5723, 0.3855], ["N", "2i", 0.0869, 0.0094, 0.8664]], "relaxed_in": "r²SCAN+rVV10", "starting_structure": "a measured one from the Crystallography Open Database"}, "ground_state": {"method": "r²SCAN+rVV10", "program": "dft", "energy_above_hull_meV_per_atom": 187, "band_gap_eV": 2.27, "magnetic_order": "none"}, "notes_on_the_results": {"notes": ["Spin–orbit coupling doesn't change the gap in r²SCAN on this structure, and so is taken not to change HSE06's.", "The remaining notes are on the crystal's structure and ground state.", "Its volume ends 8% smaller than in the measured structure from which it began. The calculation leaves out thermal and zero-point expansion."]}, "run_times": {"this_property": ["HSE06 single point with band energies (54 atoms, 24 k-points, bands at 4 k-points): 26 s on 32 vCPUs (Intel Xeon).", "r²SCAN single point, 2 runs (54 atoms): 7 s (24 k-points) and 16 s (100 k-points) on 16 vCPUs (AMD EPYC).", "r²SCAN single point with band energies, 2 runs (54 atoms, 24 k-points): 15 s (bands at 45 k-points) and 17 s (bands at 110 k-points) on 16 vCPUs (AMD EPYC).", "r²SCAN+SOC single point with band energies (54 atoms, 24 k-points, with a search for the band edges over many further k-points): 21 s on 16 vCPUs (AMD EPYC).", "Together these used 34 vCPU-minutes.", "Of these, the runs added for a study of the band edges with spin–orbit coupling (methods run: r²SCAN, r²SCAN+SOC) used 20 vCPU-minutes.", "A calculation may also rest on runs that weren't added for it."]}}